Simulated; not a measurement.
{"property": "core-level binding energies and their shifts (XPS)", "surface": "bare C54-TiSi₂(001)", "species": "Cl2 (chlorine), after a reaction on the surface. It is split into 2 × Cl (bonded to the surface's Ti). Within the adsorbate 1 Cl–Cl bond opened.", "structure_from": "r²SCAN+rVV10 in our DFT code relaxed it, after a search with a learned potential. That search was for the whole adsorbate and met this product on the way, so other products may lie lower, and the barrier to it wasn't calculated. In that functional it lies at -6.03 eV from the clean slab and the free adsorbate.", "series": ["Core levels of the products of the adsorption of the halogens on bare C54-TiSi₂(001), changing the halogen", "Core levels of the products of the adsorption of chlorinating gases on bare C54-TiSi₂(001), changing the gas", "Core levels of the products of the adsorption of Cl2 on bare silicides and aluminides, changing the compound"], "slab": "The slab was cut from the bulk crystal, with 4 atomic layers. The lowest 2 are held at the bulk's places. Here its cell has 32 Ti, 64 Si and 2 Cl in all, on 1.57 nm², which makes 0.64 of the added species per nm². This four-layer slab takes a slight (2×1) distortion, which is calculated and not a measured one. The clean face is metastable, as a rearranged form of a slab of 96 atoms lies about 1.1 eV lower in r²SCAN+rVV10.", "definition": "A binding energy is the energy that takes one electron out of that atom's core shell, with the other electrons relaxed and the nuclei held, as in the main line of an X-ray photoelectron spectrum (XPS). It counts from the Fermi level. For a shift from a gas, the clean face's work function is added. A shift is this line less the other, so that a positive one is a higher binding energy. Its initial-state part is the change in the depth of the shell's Kohn–Sham level without a hole, and its final-state part is the rest, which is negative where the hole is better screened. Satellites, multiplets and vibrations are left out.", "method": "Plane-wave PAW DFT in VASP 6.6.1, in r²SCAN, RPBE and PBEsol, all on that one structure, with a cutoff of 450 eV, real-space projectors, Gaussian smearing of 0.15 eV, a Γ-centred 3×3 mesh, and the Coulomb kernel cut off across the vacuum. The PAW files are Ti_sv, Si_GW and Cl_GW. Each energy is the difference of two self-consistent total energies, with and without the hole (ΔSCF). The hole is spherical and has no spin, and the rest of the core is frozen. The runs have no spin. The electron goes to the Fermi level. Our own classical correction, for a charge and its mirror image with the calculated dipole, takes out the repulsion of the hole's periodic images. Charges are Bader's, from critic2, and count the hole's own. They're only a rough guide to a shift, since a hole makes its atom's basin swell, and the border between two atoms of one element moves easily. So a species' gain of Bader electrons overstates what the hole draws from the slab, most of all where its atom is bonded to the surface. A bond here is a distance within about 0.4 Å of the sum of two covalent radii.", "scale": "The calculation gives only differences, so each functional is made to match one measured line of each element, which no shift depends on: Cl 2p3/2 at 207.39 eV in HCl gas (as given by Beach, 1985); Ti 2p3/2 at 453.8 eV from the Fermi level in titanium (as given by the X-Ray Data Booklet); Si 2p3/2 at 107.1 eV in SiH4 gas (our estimate from the 107.3 eV that Ozaki et al., 2016 give for Si 2p, which we take for the doublet's centre).", "known_errors": "Our lab check was on faces of metals, clean and with atoms or small molecules. r²SCAN missed 19 measured shifts of the substrate's own top atoms by 0.07 eV on average, or 20% of their mean size (RPBE by 0.06 eV and PBEsol by 0.06 eV), and by 0.1 at most, and had the right sign in 15 of the 15 of 0.2 eV or more. It missed 34 binding energies by 0.20 eV on average, or 0.05% (RPBE by 0.26 eV and PBEsol by 0.27 eV), and by 0.7 at most. In a change of those from one species or surface to another it missed by 0.29 eV, or 23% of the changes' mean size. That met our own marks. It had no case like this one, with such a species on this sort of substrate, so these values' errors may be larger. The scale of Ti is set in a metallic crystal, and carries over to other materials less well. On such scales r²SCAN's binding energies of gases were off from measurements by -0.1 to +0.1 eV for Sn, -1.2 to -0.3 eV for Ti, -1.1 to -0.3 eV for Cr, +0.3 to +0.4 eV for Fe and +0.2 to +0.9 eV for Co (at most 0.3%), and no other element was tested. A distance between such a line and another element's has that error too, and shifts between like compounds should be surer. On the molecules by which we chose the PAW files, r²SCAN's shifts differed on average from those of all-electron PySCF, whose whole core relaxes, by 0.09 eV for Cl (3%; 7 molecules; 0.03 eV in the final-state part alone), 0.09 eV for Ti (3%; 3 molecules; 0.10 eV in the final-state part alone) and 0.18 eV for Si (7%; 6 molecules; 0.11 eV in the final-state part alone). In tests on Al, Cu or Ru, a line moved by 0.02 eV on average and 0.07 at most with the holes twice as far apart, at the same coverage (6 holes, in PBEsol); by 0.01 eV on average and 0.02 at most with a finer k-mesh (6 holes, in PBEsol); by 0.04 eV on average and 0.14 at most with a cutoff of 600 eV and exact projectors (6 holes, in r²SCAN). At the top of a tall species the holes' distance moved one by 0.11 eV. No thicker slab of a metal was tested. No shift of a surface species from a free molecule was checked against measurements, and such a one also has the error of the face's vacuum level. The lines are for this coverage, and include the field of the species in the other cells. In three PBEsol tests outside metals, a quarter of the coverage moved a line by 0.14 to 0.37 eV, or 14 to 27% of the species' change to the vacuum level. A line also depends on its structure: bonds 0.02 Å shorter moved one molecule's Hf 4f by 0.22 eV.", "substrate": {"about": "Its own lines are of a hole in a supercell of 108 atoms of the bulk crystal, at the slab's calculated lattice. The scales' crystals have lattices of their own, so even a pure metal's line can differ a little from the one that sets its scale.", "binding_energy_eV": {"Ti 2p3/2": {"r²SCAN": 453.35, "RPBE": 453.39, "PBEsol": 453.36}, "Si 2p3/2": {"r²SCAN": 98.97, "RPBE": 99.08, "PBEsol": 99.16}}, "clean_face's_work_function_eV": {"r²SCAN": 3.76, "RPBE": 3.66, "PBEsol": 3.84}, "work_function_with_the_species_in_r²SCAN_eV": 4.4}, "lines": [{"line": "Cl 2p3/2", "atom": "Cl1", "which_is": "Cl, bonded to Ti of the surface", "atoms_like_it_with_itself": 2, "bond_lengths_ang": {"surface Ti": [2.26]}, "height_over_the_clean_face's_outermost_heavy_atom_ang": 2.4, "binding_energy_eV": {"r²SCAN": 198.06, "RPBE": 198.08, "PBEsol": 198.13}, "shifts": [{"from": "free Cl2's Cl bonded to Cl", "eV": {"r²SCAN": -6.1, "RPBE": -6.1, "PBEsol": -5.94}, "initial-state_part_in_r²SCAN_eV": -2.8, "final-state_part_in_r²SCAN_eV": -3.3}], "in_r²SCAN": {"bader_charge_without_and_with_the_hole_e": [-0.63, -0.01], "species'_gain_of_bader_electrons_with_the_hole": 0.41, "correction_for_the_hole's_images_already_included_eV": -0.02}}, {"line": "Ti 2p3/2", "atom": "Ti2", "which_is": "surface Ti bonded to 8 Si, and to Cl of the species", "atoms_like_it_with_itself": 2, "bond_lengths_ang": {"Si": "2.64 to 2.89", "species Cl": [2.26]}, "height_over_the_clean_face's_outermost_heavy_atom_ang": 0.1, "binding_energy_eV": {"r²SCAN": 454.3, "RPBE": 454.27, "PBEsol": 454.23}, "shifts": [{"from": "the substrate's own line", "eV": {"r²SCAN": 0.95, "RPBE": 0.88, "PBEsol": 0.87}, "initial-state_part_in_r²SCAN_eV": 1.25, "final-state_part_in_r²SCAN_eV": -0.3}], "in_r²SCAN": {"bader_charge_without_and_with_the_hole_e": [1.4, 0.99], "correction_for_the_hole's_images_already_included_eV": 0.0}}], "agreement_of_the_functionals": {"shifts_whose_sign_they_agree_on": 2, "shifts_whose_sign_they_disagree_on": 0, "their_mean_span": "0.12 eV, or 3% of the shifts' mean size"}, "clean_face's_top_atoms'_binding_energies_in_r²SCAN_eV": ["Ti bonded to 8 Si, 0.1 Å deep: 453.74", "Ti bonded to 10 Si, 2.2 Å deep: 453.35", "Ti bonded to 10 Si, 2.1 Å deep: 453.68"], "structure": {"about": "In Å, with z along the outward normal. The atoms with lines are numbered, and the rest of the species and the slab's nearest atoms follow.", "cell_ang": [[12.547, 0.0, 0.0], [-1.763, 12.492, 0.0], [0.0, 0.0, 19.0]], "atoms": ["Cl1 0.00 0.00 0.00", "Ti2 -4.35 -1.60 -2.26", "Cl -4.26 -1.61 0.00", "Ti 0.08 0.00 -2.26", "Si -3.89 -2.93 -4.50", "Si -4.82 -0.30 -4.53", "Si -5.21 0.92 -2.43", "Si -6.07 -3.82 -2.47", "Si -1.62 -2.33 -2.48", "Si -3.45 -4.30 -2.37", "Si -7.12 -0.92 -2.47", "Si -2.65 0.72 -2.48", "Ti -2.13 -0.80 -4.47", "Ti -6.61 -2.37 -4.50"]}, "run_times": ["the ground state of a slab in VASP, in PBEsol and then RPBE and then r²SCAN (98 atoms): 2,536 s on 16 vCPUs (AMD EPYC).", "a core hole of a slab in VASP, in PBEsol and then RPBE and then r²SCAN, 2 runs (98 atoms): 1,586 to 4,303 s each on 16 vCPUs (AMD EPYC, Intel Xeon)."]}